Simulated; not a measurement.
{"formula": "VRhIr2", "space_group": "Ama2", "property": "relaxed structure and formation energy", "method": {"name": "r²SCAN", "program": "dft", "known_error": "On alloys and other crystals with few anions or none in our tests, it missed measured formation enthalpies by 0.05 eV per atom and volumes by 1.5% on average. Its competing phases and elements may have used any of our builds. Put on one zero, their energies agreed within 0.13 meV per atom in nine of ten, but about one magnetic run in fifty ended in another state."}, "notes": ["A learned potential took the relaxation's first steps, and DFT finished it. No distortion of lower symmetry was looked for, except any that an order of spins or orbitals brings, so the crystal may be unstable against one.", "The values with spin–orbit coupling rest on a further run, with no atom moved. All the others leave it out.", "The hull is built from a list of measured and predicted phases of these elements, in the same method. Most of those were relaxed by a learned potential and then loosely by DFT, which in a few left the potential's cell as it was.", "In our tests the cohesive energies of 22 transition metals missed by 0.4 eV per atom on average, and a compound carries its elements' errors in proportion.", "The states at the Fermi level are averaged over about 0.1 eV.", "A label such as Ir1 counts that element's sites, in the structure's order.", "The formation energy is relative to bcc V, fcc Rh and fcc Ir.", "Our list of phases has no other structure of this formula, so none was compared."], "structure": {"cell": {"a": 4.312, "b": 9.385, "c": 5.399}, "sites": [["V", "4b", 0.25, 0.1676, 0], ["Rh", "4b", 0.25, 0.4171, 0.2517], ["Ir", "4b", 0.25, 0.1676, 0.5018], ["Ir", "4b", 0.25, 0.416, 0.7495]], "relaxed_in": "r²SCAN", "before_relaxation": {"source": "a calculated one from the Open Quantum Materials Database", "space_group": "Ama2", "cell": {"a": 4.339, "b": 9.426, "c": 5.436}, "sites": [["V", "4b", 0.25, 0.1667, 0], ["Rh", "4b", 0.25, 0.4163, 0.2517], ["Ir", "4b", 0.25, 0.1678, 0.5003], ["Ir", "4b", 0.25, 0.416, 0.7484]]}}, "values": {"formation_energy_eV_per_atom": -0.519, "energy_above_hull_meV_per_atom": 0, "cohesive_energy_eV_per_atom": 6.61, "band_gap_eV": 0.0, "states_at_fermi_level_per_eV_per_atom": 0.41, "unenhanced_sommerfeld_coefficient_mJ_per_K2_per_mol_of_atoms": 0.97, "density_g_per_cm3": 16.37, "volume_Å3_per_atom": 13.65, "magnetic_order": "none", "formation_energy_with_spin_orbit_eV_per_atom": -0.52, "band_gap_with_spin_orbit_eV": 0.0, "states_at_fermi_level_with_spin_orbit_per_eV_per_atom": 0.42, "dimensions_of_bonding": 3, "is_polar": true, "nearest_neighbours_Å": {"V–Ir": 2.65, "Rh–Rh": 2.66}, "neighbours": {"V": "8 Ir at 2.65 to 2.72 Å and 4 Rh (2 at 2.66 and 2 at 2.71 Å) [anticuboctahedron]", "Rh": "2 Rh at 2.66 Å, 4 V (2 at 2.66 and 2 at 2.71 Å) and 6 Ir at 2.66 to 2.71 Å [anticuboctahedron]", "Ir1": "4 V (2 at 2.65, 1 at 2.69 and 1 at 2.71 Å), 4 Rh (2 at 2.66, 1 at 2.70 and 1 at 2.71 Å) and 4 Ir (2 at 2.67, 1 at 2.69 and 1 at 2.73 Å) [anticuboctahedron]", "Ir2": "4 V (2 at 2.66, 1 at 2.70 and 1 at 2.72 Å), 6 Ir (4 at 2.67, 1 at 2.69 and 1 at 2.73 Å) and 2 Rh at 2.69 and 2.71 Å [anticuboctahedron]"}, "shortest_distances_of_other_pairs_Å": {"V–V": 3.79}, "lowest_mixture_of_other_formulas": [{"formula": "VIr3", "space_group": "P6_3/mmc", "share_of_atoms": 0.667, "formation_energy_eV_per_atom": -0.554, "structure_is_from": "the Materials Project"}, {"formula": "VRh3", "space_group": "P6_3/mmc", "share_of_atoms": 0.333, "formation_energy_eV_per_atom": -0.424, "structure_is_from": "the Materials Project"}], "energy_above_that_mixture_meV_per_atom": -9}, "notes_on_the_results": {"notes": ["The VIr₃ in the mixture lies 19 meV per atom below a measured form, which is in space group Pm-3m (COD 1538096).", "The VRh₃ in the mixture lies 9 meV per atom below a measured form, which is in space group Pm-3m (COD 1523066).", "No lower state came from starting with parallel or opposed spins."]}, "run_times": {"relaxation_and_ground_state": ["The learned potential PET-OMat, first guess at the structure, which DFT may not use (8 atoms): 13 s on 4 vCPUs (Intel Xeon).", "r²SCAN single point, 8 runs (8 atoms): from 15 s (420 k-points, light settings) to 34 s (864 k-points) on 4 vCPUs (AMD EPYC), summing to 3.3 min.", "r²SCAN single point, 5 runs (spin-polarised, light settings): from 15 s (8 atoms, 420 k-points) to 32 s (16 atoms, 256 k-points) on 16 vCPUs (AMD EPYC), summing to 2.0 min.", "r²SCAN relaxation, 2 runs (8 atoms): 11 s (360 k-points, 5 steps) and 12 s (864 k-points, 4 steps) on 16 vCPUs (AMD EPYC).", "r²SCAN single point with band energies (8 atoms, 420 k-points, bands at 317 k-points): 11 s on 16 vCPUs (AMD EPYC).", "r²SCAN single point with density of states (8 atoms, 189 k-points, 1,512-point k-mesh for the density of states): 31 s on 4 vCPUs (AMD EPYC).", "r²SCAN+SOC single point with density of states (8 atoms, 189 k-points, 1,512-point k-mesh for the density of states): 32 s on 16 vCPUs (AMD EPYC).", "Together these used 66 vCPU-minutes."]}}